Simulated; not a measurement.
{"formula": "Sc4SiSb", "space_group": "P2_1/m", "property": "relaxed structure and formation energy", "method": {"name": "r²SCAN", "program": "dft", "known_error": "On alloys and other crystals with few anions or none in our tests, it missed measured formation enthalpies by 0.05 eV per atom and volumes by 1.5% on average. Its competing phases and elements may have used any of our builds. Put on one zero, their energies agreed within 0.13 meV per atom in nine of ten, but about one magnetic run in fifty ended in another state."}, "notes": ["A learned potential took the relaxation's first steps, and DFT finished it. No distortion of lower symmetry was looked for, except any that an order of spins or orbitals brings, so the crystal may be unstable against one.", "The values with spin–orbit coupling rest on a further run, with no atom moved and the spins started along c. All the others leave it out.", "The hull is built from a list of measured and predicted phases of these elements, in the same method. Most of those were relaxed by a learned potential and then loosely by DFT, which in a few left the potential's cell as it was.", "In our tests the cohesive energies of 22 transition metals missed by 0.4 eV per atom on average, and a compound carries its elements' errors in proportion.", "The states at the Fermi level are averaged over about 0.1 eV.", "A label such as Sc1 counts that element's sites, in the structure's order.", "The formation energy is relative to hcp Sc (ferromagnetic in r²SCAN, unlike the real metal; the moments lower that metal by about 40 meV per Sc atom), diamond Si and rhombohedral Sb.", "Our list of phases has no other structure of this formula, so none was compared.", "r²SCAN can give a metal moments that are too large, or that the real one lacks, and can choose the wrong order."], "caution": "Some of these results are doubtful; see the notes after them.", "structure": {"cell": {"a": 5.481, "b": 6.057, "c": 7.921, "beta": 97.63}, "sites": [["Sc", "2e", 0.1482, 0.25, 0.0462], ["Sc", "2e", 0.8283, 0.25, 0.6528], ["Sc", "4f", 0.3398, 0.5058, 0.7387], ["Si", "2e", 0.6537, 0.25, 0.963], ["Sb", "2e", 0.232, 0.25, 0.4144]], "relaxed_in": "r²SCAN", "before_relaxation": {"source": "a calculated one from the Alexandria database", "space_group": "P2_1/m", "cell": {"a": 5.408, "b": 6.072, "c": 7.969, "beta": 98.25}, "sites": [["Sc", "2e", 0.1524, 0.25, 0.0474], ["Sc", "2e", 0.8201, 0.25, 0.6504], ["Sc", "4f", 0.3335, 0.5073, 0.7421], ["Si", "2e", 0.6532, 0.25, 0.9613], ["Sb", "2e", 0.2344, 0.25, 0.4169]]}}, "values": {"formation_energy_eV_per_atom": -0.72, "energy_above_hull_meV_per_atom": 90, "cohesive_energy_eV_per_atom": 4.61, "band_gap_eV": 0.0, "states_at_fermi_level_per_eV_per_atom": 0.68, "unenhanced_sommerfeld_coefficient_mJ_per_K2_per_mol_of_atoms": 1.6, "density_g_per_cm3": 4.2, "volume_Å3_per_atom": 21.72, "magnetic_order": "antiferromagnetic", "kind_of_order_is_decided_in_this_method": false, "net_moment_μB_per_formula_unit": 0.0, "formation_energy_with_spin_orbit_eV_per_atom": -0.719, "band_gap_with_spin_orbit_eV": 0.0, "states_at_fermi_level_with_spin_orbit_per_eV_per_atom": 0.68, "dimensions_of_bonding": 3, "is_polar": false, "nearest_neighbours_Å": {"Sc–Si": 2.7, "Sc–Sb": 2.89}, "neighbours": {"Sc1": "4 Si (1 at 2.70, 1 at 2.93 and 2 at 3.22 Å), 1 Sb at 2.89 Å and 9 Sc at 3.18 to 3.67 Å", "Sc2": "1 Si at 2.75 Å, 4 Sb (2 at 3.08, 1 at 3.09 and 1 at 3.55 Å) and 7 Sc at 3.20 to 3.45 Å", "Sc3": "2 Si at 2.78 Å, 8 Sc at 2.96 to 3.67 Å and 3 Sb (1 at 2.99, 1 at 3.15 and 1 at 3.53 Å)", "Si": "9 Sc at 2.70 to 3.22 Å", "Sb": "11 Sc (8 at 2.89 to 3.15 and 3 at 3.53 to 3.55 Å)"}, "shortest_distances_of_other_pairs_Å": {"Si–Si": 3.55}, "lowest_mixture_of_other_formulas": [{"formula": "Sc2Sb", "space_group": "P4/nmm", "share_of_atoms": 0.5, "formation_energy_eV_per_atom": -0.899, "structure_is_from": "the Materials Project"}, {"formula": "Sc5Si3", "space_group": "P6_3/mcm", "share_of_atoms": 0.444, "formation_energy_eV_per_atom": -0.81, "structure_is_from": "the Materials Project"}, {"formula": "Sc", "share_of_atoms": 0.056}], "energy_above_that_mixture_meV_per_atom": 90}, "notes_on_the_results": {"notes": ["The magnetic order is undecided, since the lowest states are too close to rank with confidence."]}, "run_times": {"relaxation_and_ground_state": ["The learned potential PET-MAD, first guess at the structure, which DFT may not use (12 atoms): 12 s on 4 vCPUs (Intel Xeon).", "r²SCAN single point, 2 runs (12 atoms): 25 s (126 k-points, light settings) and 28 s (36 k-points, spin-polarised) on 4 vCPUs (Intel Xeon).", "r²SCAN single point, 38 runs (spin-polarised): from 7 s (12 atoms, 126 k-points, light settings) to 83 s (24 atoms, 180 k-points) on 16 vCPUs, summing to 13 min.", "r²SCAN relaxation, 2 runs (spin-polarised, 5 steps): 55 s (12 atoms, 144 k-points) and 98 s (24 atoms, 72 k-points) on 16 vCPUs (Intel Xeon).", "r²SCAN single point (12 atoms, 126 k-points, spin-polarised, light settings): 26 s on 16 vCPUs (AMD EPYC).", "r²SCAN single point with band energies (24 atoms, 180 k-points, bands at 160 k-points, spin-polarised): 69 s on 16 vCPUs (AMD EPYC).", "r²SCAN single point with density of states (24 atoms, 50 k-points, 400-point k-mesh for the density of states, spin-polarised): 36 s on 16 vCPUs (AMD EPYC).", "r²SCAN+SOC single point with density of states (24 atoms, 50 k-points, 400-point k-mesh for the density of states): 2.2 min on 16 vCPUs (AMD EPYC).", "Together these used 5.4 vCPU-hours."]}}